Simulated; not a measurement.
{"formula": "MgNi2Ga5", "space_group": "Immm", "property": "relaxed structure and formation energy", "method": {"name": "r²SCAN", "program": "dft", "known_error": "On alloys and other crystals with few anions or none in our tests, it missed measured formation enthalpies by 0.05 eV per atom and volumes by 1.5% on average. Its competing phases and elements may have used any of our builds. Put on one zero, their energies agreed within 0.13 meV per atom in nine of ten, but about one magnetic run in fifty ended in another state."}, "notes": ["A learned potential took the relaxation's first steps, and DFT finished it. No distortion of lower symmetry was looked for, except any that an order of spins or orbitals brings, so the crystal may be unstable against one.", "The hull is built from a list of measured and predicted phases of these elements, in the same method. Most of those were relaxed by a learned potential and then loosely by DFT, which in a few left the potential's cell as it was.", "In our tests the cohesive energies of 22 transition metals missed by 0.4 eV per atom on average, and a compound carries its elements' errors in proportion.", "The states at the Fermi level are averaged over about 0.1 eV.", "A label such as Ga1 counts that element's sites, in the structure's order.", "The formation energy is relative to hcp Mg, ferromagnetic fcc Ni and α-Ga.", "Our list of phases has no other structure of this formula, so none was compared."], "structure": {"cell": {"a": 3.662, "b": 7.509, "c": 9.034}, "sites": [["Mg", "2a", 0, 0, 0], ["Ni", "4j", 0.5, 0, 0.243], ["Ga", "2d", 0.5, 0, 0.5], ["Ga", "8l", 0, 0.1946, 0.3445]], "relaxed_in": "r²SCAN", "before_relaxation": {"source": "a calculated one from the Alexandria database", "space_group": "Immm", "cell": {"a": 3.581, "b": 7.72, "c": 9.287}, "sites": [["Mg", "2a", 0, 0, 0], ["Ni", "4j", 0.5, 0, 0.2431], ["Ga", "2d", 0.5, 0, 0.5], ["Ga", "8l", 0, 0.1997, 0.3484]]}}, "values": {"formation_energy_eV_per_atom": -0.211, "energy_above_hull_meV_per_atom": 111, "cohesive_energy_eV_per_atom": 3.36, "band_gap_eV": 0.0, "states_at_fermi_level_per_eV_per_atom": 0.34, "unenhanced_sommerfeld_coefficient_mJ_per_K2_per_mol_of_atoms": 0.79, "density_g_per_cm3": 6.55, "volume_Å3_per_atom": 15.53, "magnetic_order": "none", "dimensions_of_bonding": 3, "is_polar": false, "nearest_neighbours_Å": {"Ni–Ga": 2.32, "Mg–Ni": 2.86}, "neighbours": {"Mg": "4 Ni at 2.86 Å and 8 Ga at 3.25 Å", "Ni": "7 Ga (1 at 2.32, 2 at 2.43 and 4 at 2.52 Å) and 2 Mg at 2.86 Å", "Ga1": "2 Ni at 2.32 Å (180° apart) and 8 Ga at 2.73 Å", "Ga2": "3 Ni (1 at 2.43 and 2 at 2.52 Å), 6 Ga at 2.64 to 2.92 Å and 2 Mg at 3.25 Å"}, "shortest_distances_of_other_pairs_Å": {"Mg–Mg": 3.66, "Ni–Ni": 3.66}, "lowest_mixture_of_other_formulas": [{"formula": "Ni2Ga3", "space_group": "P-3m1", "share_of_atoms": 0.625, "formation_energy_eV_per_atom": -0.426, "structure_is_from": "the Materials Project"}, {"formula": "MgGa2", "space_group": "P6_3/mmc", "share_of_atoms": 0.375, "formation_energy_eV_per_atom": -0.149, "structure_is_from": "the Materials Project"}], "energy_above_that_mixture_meV_per_atom": 111}, "notes_on_the_results": {"notes": ["No lower state came from starting with parallel spins."]}, "run_times": {"relaxation_and_ground_state": ["The learned potential PET-OMat, first guess at the structure, which DFT may not use (8 atoms): 7 s on 4 vCPUs (AMD EPYC).", "r²SCAN single point, 5 runs (8 atoms): from 8 s (288 k-points, light settings) to 14 s (768 k-points) on 4 vCPUs (AMD EPYC), summing to 49 s.", "r²SCAN relaxation, 2 runs (8 atoms): 7 s (288 k-points, 5 steps) and 17 s (768 k-points, 10 steps) on 16 vCPUs.", "r²SCAN single point with band energies (8 atoms, 432 k-points, bands at 300 k-points): 11 s on 16 vCPUs (AMD EPYC).", "Together these used 13 vCPU-minutes."]}}